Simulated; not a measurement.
{"formula": "Zr3Fe3N", "space_group": "Fd-3m", "property": "magnetocrystalline anisotropy and orbital moments", "method": {"name": "r²SCAN with spin–orbit coupling, by second variation with a local stand-in for r²SCAN's exchange–correlation kernel in the spins' response", "program": "dft", "known_error": "We haven't tested its orbital moments against measurements."}, "notes": ["Orbital moments are means over a site's atoms, within atomic spheres, in second variation, and positive where parallel to the atom's spin.", "The finest k-mesh has 125 points, with 226 empty bands and a smearing of 0.1 eV.", "An element's sites are numbered as they come in the structure.", "The remaining notes are on the crystal's structure and ground state.", "r²SCAN can give a metal moments that are too large, or that the real one lacks, and can choose the wrong order."], "values": {"anisotropy_constant_MJ_per_m3": null, "spin_magnetisation_T": 0.61, "orbital_moments_μB": {"spins along a": {"Zr": -0.01, "Fe1": 0.039, "Fe2": 0.043}}}, "structure": {"origin_choice": 2, "cell": {"a": 11.892}, "sites": [["Zr", "48f", 0.4319, 0.125, 0.125], ["Fe", "16c", 0, 0, 0], ["Fe", "32e", 0.2016, 0.2016, 0.2016], ["N", "16d", 0.5, 0.5, 0.5]], "relaxed_in": "r²SCAN", "starting_structure": "a calculated one from the Alexandria database"}, "ground_state": {"method": "r²SCAN", "program": "dft", "energy_above_hull_meV_per_atom": 21, "magnetic_order": "ferromagnetic"}, "notes_on_the_results": {"notes": ["Spin–orbit coupling is added to the collinear state by second variation. In r²SCAN the spin moments within atomic spheres are Zr −0.23, Fe1 2.67, Fe2 2.67 μB.", "The crystal and its order are cubic, so to second order in the coupling no direction is favoured. The fourth-order constant that is left isn't calculated. In a metal it is usually some hundredths of a MJ/m³, but can be much more where an atom has a large orbital moment."]}, "run_times": {"this_property": ["r²SCAN single point with force-theorem magnetic anisotropy (28 atoms, 5×5×5 k-mesh, spin-polarised): 83 s on 16 vCPUs (Intel Xeon)."]}}